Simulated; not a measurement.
{"formula": "AlZr3N2", "space_group": "P6_3/mmc", "property": "band gap", "method": {"name": "HSE06, without phonons or spin–orbit coupling", "program": "dft", "known_error": "In our tests HSE06 closed several narrow gaps, of up to 0.3 eV, and an optical one of 0.75 eV. A zero can also be false where the real crystal has a lower symmetry."}, "notes": ["The calculation keeps the crystal's symmetry, so it could miss a gap that needs orbitals or charges to order, or atoms to pair."], "structure": {"cell": {"a": 3.227, "c": 19.819}, "sites": [["Al", "2b", 0, 0, 0.25], ["Zr", "2a", 0, 0, 0], ["Zr", "4f", "1/3", "2/3", 0.1336], ["N", "4f", "1/3", "2/3", 0.566]], "relaxed_in": "r²SCAN", "starting_structure": "a calculated one from the Open Quantum Materials Database"}, "values": {"band_gap_eV": 0.0}, "ground_state": {"method": "r²SCAN", "program": "dft", "energy_above_hull_meV_per_atom": 46, "band_gap_eV": 0.0, "magnetic_order": "none"}, "run_times": {"this_property": ["HSE06 single point with band energies (12 atoms, 162 k-points, bands at 9 k-points): 3.5 min on 16 vCPUs (AMD EPYC)."]}}